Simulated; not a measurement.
{"formula": "V2O5", "space_group": "Pmmn", "property": "Seebeck coefficient against doping and temperature", "of": {"carriers": "holes"}, "method": {"name": "Boltzmann equation at a constant relaxation time, on r²SCAN's bands with spin–orbit coupling and without rVV10", "program": "The DFT code and BoltzTraP2 26.3.1", "known_error": "In our only tests with gaps over 1 eV in r²SCAN, on three oxides and TiCoSb, whose gaps reach 2.2 eV, it fell short of all 14 measured coefficients, typically by a third. Our checks add no k-points between the lines that a note describes, so a value can occasionally be off by several times what they show, above all where many bands cross near an edge, as in a supercell."}, "notes": ["Each mass is that of one parabolic band with as many holes and the same conductivity or Seebeck coefficient.", "The values without an axis are for grains of all orientations side by side.", "While one sign of carrier conducts, the coefficient depends on how the relaxation time changes with energy, and not on its length. The second set of values has scattering in proportion to the density of states, which in doped crystals missed measurements by more, nearly always falling short, and sometimes had the wrong sign.", "Doping only moves the Fermi level in the static crystal's bands, which is crude at 10²¹ per cm³. Phonon drag and polarons are left out, and whether the crystal can be so doped or so heated isn't calculated.", "The remaining notes are on the crystal's structure and ground state.", "A real form can lie above another if it is made at high pressure or temperature. DFT can also misrank two forms, as r²SCAN puts rutile above anatase, and hcp Co above bcc.", "In our tests on thirteen oxides of pentavalent V, the gap in r²SCAN was from 13% narrower than the measured one to 30% wider, and more often wider."], "caution": "Some of these results are doubtful; see the notes after them.", "structure": {"origin_choice": 2, "cell": {"a": 3.535, "b": 11.564, "c": 4.222}, "sites": [["V", "4e", 0.25, 0.1018, 0.1118], ["O", "2a", 0.25, 0.25, 1.0064], ["O", "4e", 0.25, 0.1032, 0.4852], ["O", "4e", 0.25, 0.5687, 0.9962]], "relaxed_in": "r²SCAN+rVV10", "starting_structure": "a calculated one from the Materials Project"}, "values": {"net_doping_per_cm3": [1e+18, 1e+19, 1e+20, 1e+21], "seebeck_coefficient_microvolt_per_K": {"300 K": [702, 504, 307, 132], "600 K": [796, 597, 400, 211], "900 K": [847, 649, 451, 256]}, "seebeck_coefficient_with_scattering_by_density_of_states_microvolt_per_K": {"300 K": [661, 462, 266, 87], "600 K": [741, 543, 346, 157], "900 K": [794, 596, 398, 207]}, "seebeck_coefficient_by_axis_microvolt_per_K": {"a": {"300 K": [692, 493, 296, 114], "600 K": [776, 577, 380, 191], "900 K": [838, 639, 442, 251]}, "b": {"300 K": [744, 546, 356, 201], "600 K": [843, 645, 446, 247], "900 K": [869, 671, 472, 272]}, "c": {"300 K": [701, 503, 306, 129], "600 K": [794, 596, 398, 209], "900 K": [846, 647, 449, 255]}}, "conductivity_over_relaxation_time_1e18_per_ohm_m_s": {"300 K": [0.011, 0.11, 1.1, 10], "600 K": [0.0097, 0.097, 0.97, 9.4], "900 K": [0.0088, 0.088, 0.88, 8.5]}, "conductivity_over_relaxation_time_by_axis_1e18_per_ohm_m_s": {"a": {"300 K": [0.006, 0.06, 0.59, 5.3], "600 K": [0.0047, 0.047, 0.47, 4.3], "900 K": [0.004, 0.04, 0.39, 3.7]}, "b": {"300 K": [0.002, 0.02, 0.2, 2.4], "600 K": [0.0028, 0.028, 0.28, 3.0], "900 K": [0.0029, 0.029, 0.29, 3.0]}, "c": {"300 K": [0.024, 0.24, 2.4, 23], "600 K": [0.022, 0.22, 2.2, 21], "900 K": [0.019, 0.19, 1.9, 19]}}, "undoped_seebeck_coefficient_microvolt_per_K": {"900 K": 243}, "undoped_seebeck_coefficient_with_scattering_by_density_of_states_microvolt_per_K": {"900 K": -180}, "undoped_seebeck_coefficient_by_axis_microvolt_per_K": {"a": {"900 K": -631}, "b": {"900 K": null}, "c": {"900 K": 1078}}, "undoped_conductivity_over_relaxation_time_1e18_per_ohm_m_s": {"900 K": 3.6e-05}, "undoped_conductivity_over_relaxation_time_by_axis_1e18_per_ohm_m_s": {"a": {"900 K": 3.7e-05}, "b": {"900 K": null}, "c": {"900 K": 5.1e-05}}, "undoped_carriers_of_each_sign_per_cm3": {"900 K": 2300000000000000.0}, "fermi_level_below_the_valence_band_top_eV": {"300 K": [-0.15, -0.09, -0.03, 0.06], "600 K": [-0.35, -0.23, -0.11, 0.02], "900 K": [-0.58, -0.4, -0.22, -0.03]}, "conductivity_mass_in_electron_masses": {"300 K": [2.6, 2.6, 2.6, 2.8], "600 K": [2.9, 2.9, 2.9, 3.0], "900 K": [3.2, 3.2, 3.2, 3.3]}, "seebeck_mass_in_electron_masses": {"300 K": [5.0, 5.0, 5.0, 5.1], "600 K": [5.2, 5.2, 5.2, 5.3], "900 K": [5.2, 5.2, 5.2, 5.1]}, "highest_power_factor_over_relaxation_time_1e10_W_per_m_K2_s": {"300 K": 18, "600 K": 41, "900 K": 56}, "doping_at_that_power_factor_per_cm3": {"300 K": 1e+21, "600 K": 1e+21, "900 K": 1e+21}, "seebeck_coefficient_at_that_power_factor_microvolt_per_K": {"300 K": 132, "600 K": 211, "900 K": 256}, "gap_of_these_bands_eV": 2.05}, "ground_state": {"method": "r²SCAN+rVV10", "program": "dft", "energy_above_hull_meV_per_atom": 13, "magnetic_order": "none"}, "notes_on_the_results": {"notes": ["The bands have a gap of 2.05 eV, against a gap of 2.05 eV without spin–orbit coupling.", "Within 0.3 eV of their top, the valence bands have maxima at the zone-boundary point k = (0.5, 0, 0.5) (one valley, shared by 2 bands), at the zone-boundary point k = (0.5, 0.5, 0.5) (one valley, shared by 2 bands, 0.06 eV lower) and at the zone-boundary point k = (0.5, 0, 0.5) (one valley, 0.23 eV lower). Here k is in the reciprocal axes of the conventional cell. Valleys with a barrier of under 15 meV between them count as one. Where two bands cross, the interpolation can make the crossing look like a valley.", "The sums count the calculated bands' states within 1.2 eV of the band edges, with BoltzTraP2's limit on the Fermi function's argument (fd._FD_XMAX) set to 60. For the second set, our script finds the mean squared velocity at each energy in bins of 0.005 meV, on up to eight randomly shifted k-meshes.", "BoltzTraP2 interpolated the bands from 684 k-points that symmetry leaves distinct, and misses further points near the edges by about 1 meV. The crystal's lattice planes lie up to 11.6 Å apart, so each k-point near a band edge was put on a line of 16 across the zone, at right angles to those planes. As a check, the sums were repeated with lines of half as many, and with a Fourier series that is smoother from one line to the next, each time with other random shifts. That changes the given tables of Seebeck coefficients and conductivities by 5% or less, with a coefficient's size taken as at least 86 μV/K and at most 500. Any that it changes by over 5%, or doesn't give, is null, as is an axis's coefficient wherever its conductivity is. So is any mass or power factor that rests on one, or itself changes by over 10%, or whose best doping isn't settled.", "The undoped values hang on the gap, and the coefficient above all on the assumption that electrons and holes have the same relaxation time. At 900 K the two sets disagree even in its sign, so the bands alone don't settle it. At 900 K they hold only for a perfect crystal, since a real one's defects can outnumber so few carriers. At 300 and 600 K so few carriers cross the gap that they aren't given.", "The highest power factor is sought among the dopings of 10¹⁷ to 10²¹ per cm³ that give the coefficient the carriers' own sign, and leave the Fermi level within 0.5 eV of the gap. At 300, 600 and 900 K it is still rising at one of those limits.", "The remaining notes are on the crystal's structure and ground state.", "The crystal's relaxation moved far from the starting structure.", "The crystal lies 13 meV per atom above another structure of this formula, one from our own calculations in space group P4/n."]}, "run_times": {"this_property": ["r²SCAN single point, 2 runs (14 atoms): 8 s (48 k-points) and 14 s (224 k-points) on 4 vCPUs (AMD EPYC).", "r²SCAN single point with band energies (14 atoms, 48 k-points, bands at 97 k-points): 6 s on 16 vCPUs (AMD EPYC).", "r²SCAN single point with band energies, 2 runs (14 atoms, 48 k-points): 8 s (bands at 8 k-points) and 10 s (bands at 31 k-points) on 4 vCPUs (AMD EPYC).", "r²SCAN+SOC single point with band energies, 5 runs (14 atoms, 48 k-points): from 14 s (bands at 56 k-points) to 63 s (bands at 180 k-points) on 16 vCPUs, summing to 2.4 min.", "BoltzTraP2, band interpolation and Boltzmann transport, 3 runs (14 atoms, 12 bands): from 24 s (380 irreducible k-points) to 35 s (684 irreducible k-points) on 4 vCPUs (Intel Xeon), summing to 93 s.", "BoltzTraP2, band interpolation and search for valleys (14 atoms, 12 bands, 151 irreducible k-points): 2 s on 4 vCPUs (AMD EPYC).", "Together these used 49 vCPU-minutes."]}}